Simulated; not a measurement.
{"formula": "MgAgZn4", "space_group": "F-43m", "property": "optical response and colour of a metal", "method": {"name": "r²SCAN", "program": "dft", "known_error": "In our tests on 21 metals, its reflectance near 633 nm missed the measured one by 4 percentage points in the median, but by 19 to 28 in copper, TiN and AuAl₂, and in an earlier test by 38 in VN."}, "notes": ["The spectrum is that of independent particles, without local fields or spin–orbit coupling. The free electrons' damping isn't calculated, but taken as 0.1 eV. The transitions between bands are smeared by 0.1 eV, and their lifetimes, which would smooth peaks and dips, are left out.", "A reflectance is a flat surface's at normal incidence, and the colour is that of its mirror reflection in daylight. They and ε are means over polarisations. The film is free-standing and has that mean ε, and the sunlight is AM1.5G. The sphere is far smaller than the wavelength, and a value for a range is a mean over photon energy.", "The lowest plasmon is taken as the first energy at which ε₁ rises through zero with an ε₂ under 2, or under 5 if that zero is sharp. The strongest peak of energy loss can lie far higher. Over 8 eV ε₁ often grazes zero, so the plasmon can be many eV wide, and another zero could have counted. Its energy hasn't been tested against measurement."], "structure": {"cell": {"a": 7.176}, "sites": [["Mg", "4a", 0, 0, 0], ["Ag", "4c", 0.25, 0.25, 0.25], ["Zn", "16e", 0.6249, 0.6249, 0.6249]], "relaxed_in": "r²SCAN", "starting_structure": "a calculated one from the Alexandria database"}, "values": {"unscreened_plasma_energy_of_free_electrons_eV": 6.28, "lowest_plasmon_eV": 11.44, "interband_onset_eV": null, "reflectance_percent": {"450 nm": 75, "550 nm": 75, "633 nm": 69, "650 nm": 69}, "permittivity_at_633_nm": {"ε1": -9.7, "ε2": 45}, "interband_ε2": {"0.5 eV": 26, "0.75 eV": 21, "1 eV": 26, "1.25 eV": 46, "1.5 eV": 54, "2 eV": 45, "3 eV": 15, "5 eV": 2.6}, "plasmonic_quality_−ε1/ε2_at_633_nm": 0.22, "colour_CIELAB": {"L*": 89, "a*": -4, "b*": -1, "C*": 4}, "sunlight_absorbed_by_an_opaque_piece_percent": 29, "daylight_through_a_10_nm_film_percent": 9, "absorption_of_a_small_sphere_in_water_um2_per_um3": {"400 to 700 nm": 7.7, "700 to 1350 nm": 3.0}, "mean_interband_ε2_from_800_to_2500_nm": 34}, "ground_state": {"method": "r²SCAN", "program": "dft", "energy_above_hull_meV_per_atom": 0, "magnetic_order": "none"}, "notes_on_the_results": {"notes": ["The mean ε₁ first rises through zero at 0.96 eV, but with an ε₂ of 29 that is too damped to count as a plasmon. The lowest zero that is sharp, or has little loss, is the plasmon at 11.44 eV.", "Up to 8 eV, the mean ε₂ of the transitions between bands has a local peak of 55 at 1.5 eV. It is already over 1 at 0.3 eV, the lowest energy that is looked at, so no onset is given. A clear window, in which it stays under 1 just above the plasmon, is looked for only where the plasmon lies under 5 eV.", "The absorption of a small sphere of it in water has no strong, clear peak between 0.5 and 5 eV, but rises to 132 μm² per μm³ by 5 eV. The sphere's plasmon needs ε₁ near −3.5 and a small ε₂."]}, "run_times": {"this_property": ["r²SCAN single point with independent-particle optics (6 atoms, 9×9×9 k-mesh, 29 empty bands): 4.2 min on 4 vCPUs (AMD EPYC)."]}}